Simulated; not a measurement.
{"formula": "C20H34N4O18U2", "space_group": "P-1", "property": "band gap", "method": {"name": "HSE06, without phonons or spin–orbit coupling, but for the values that name the coupling", "program": "dft"}, "notes": ["The change that spin–orbit coupling makes to the gap is from HSE06 made self-consistent with it.", "HSE06's band edges weren't searched for again with the coupling, so its gap with that may really be narrower.", "Coordinates of k are in the reciprocal axes of the conventional cell."], "caution": "The crystal's structure or ground state is in some doubt; see the notes after the results.", "values": {"band_gap_eV": 3.05, "gap_type": "direct", "valence_top_at": "zone-boundary point k = (0.5, 0.5, 0.5)", "conduction_bottom_at": "zone-boundary point k = (0.5, 0.5, 0.5)", "least_direct_gap_eV": 3.05, "band_gap_with_spin_orbit_eV": 2.85, "least_direct_gap_with_spin_orbit_eV": 2.85}, "structure": {"cell": {"a": 8.542, "b": 8.451, "c": 10.515, "alpha": 72.65, "beta": 77.18, "gamma": 81.11}, "sites": [["N", "2i", 0.071, 0.1543, 0.1467], ["N", "2i", 0.2129, 0.0063, 0.7588], ["H", "2i", 0.0245, 0.1177, 0.3583], ["H", "2i", 0.0536, 0.2404, 0.8801], ["H", "2i", 0.0757, 0.6244, 0.8264], ["H", "2i", 0.0697, 0.6405, 0.5015], ["H", "2i", 0.1015, 0.0642, 0.7388], ["H", "2i", 0.1059, 0.7017, 0.9569], ["H", "2i", 0.1508, 0.9408, 0.972], ["H", "2i", 0.1961, 0.3599, 0.0224], ["H", "2i", 0.2009, 0.2111, 0.2768], ["H", "2i", 0.2137, 0.8387, 0.6504], ["H", "2i", 0.2527, 0.2893, 0.8164], ["H", "2i", 0.2308, 0.7117, 0.4921], ["H", "2i", 0.3122, 0.1658, 0.0552], ["H", "2i", 0.3354, 0.7679, 0.7746], ["H", "2i", 0.3522, -0.0143, 0.905], ["H", "2i", 0.4037, 0.165, 0.6789], ["H", "2i", 0.4146, 0.0062, 0.5994], ["U", "2i", 0.3164, 0.5627, 0.2821], ["C", "2i", 0.0809, 0.7396, 0.8539], ["C", "2i", 0.1267, 0.1175, 0.2747], ["C", "2i", 0.1774, 0.2042, 0.8977], ["C", "2i", 0.1952, 0.2263, 0.0321], ["C", "2i", 0.2186, 0.9476, 0.3166], ["C", "2i", 0.2182, 0.8294, 0.755], ["C", "2i", 0.2274, 0.0257, 0.8926], ["C", "2i", 0.2452, 0.2185, 0.5378], ["C", "2i", 0.3326, 0.0962, 0.6435], ["C", "2i", 0.4871, 0.5932, 0.9656], ["O", "2i", 0.0957, 0.2322, 0.5608], ["O", "2i", 0.1293, 0.5285, 0.2513], ["O", "2i", 0.1856, 0.6063, 0.5004], ["O", "2i", 0.2352, 0.8494, 0.2417], ["O", "2i", 0.2678, 0.911, 0.4261], ["O", "2i", 0.3383, 0.2988, 0.435], ["O", "2i", 0.408, 0.6823, 0.0385], ["O", "2i", 0.453, 0.3596, 0.1579], ["O", "2i", 0.4948, 0.4016, 0.6915]], "relaxed_in": "r²SCAN+rVV10", "starting_structure": "a measured one from the Crystallography Open Database"}, "ground_state": {"method": "r²SCAN+rVV10", "program": "dft", "energy_above_hull_meV_per_atom": 159, "band_gap_eV": 1.43, "band_gap_with_spin_orbit_eV": 1.24, "magnetic_order": "none"}, "notes_on_the_results": {"notes": ["The conduction bands are as low at the zone-boundary point k = (0, 0.5, 0), to within 0.01 eV.", "A uranyl group also absorbs light from about 2.5 eV (Skrodzki et al., 2018, Sci. Rep. 8, 11629), by an excitation within the group, which a band gap leaves out.", "The remaining notes are on the crystal's structure and ground state.", "The ground state's band edges weren't searched for again with spin–orbit coupling, so its gap with that may be too wide."]}, "run_times": {"this_property": ["HSE06 single point with band energies, 2 runs (78 atoms): 3.4 min (8 k-points, bands at 2 k-points) and 9.7 min (18 k-points, bands at 6 k-points) on 32 vCPUs (AMD EPYC).", "HSE06+SOC single point with band energies (78 atoms, 8 k-points, bands at 2 k-points): 2.8 h on 8 vCPUs (AMD EPYC).", "Together these used 29 vCPU-hours."]}}